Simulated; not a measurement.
{"formula": "HoRh", "space_group": "Pm-3m", "property": "plasma frequency and Fermi velocity", "method": {"name": "r²SCAN", "program": "Our DFT code and BoltzTraP2 26.3.1", "known_error": "In our tests on 28 metals, its plasma frequencies missed the measured ones by 13% in the median and were mostly too high, most of all in the magnets Fe and FeSn, at 1.7 and 2.6 times the measured."}, "notes": ["BoltzTraP2 interpolated the bands from 440 irreducible k-points. The sums over the Fermi surface are at 300 K, without spin–orbit coupling. The plasma frequency is Drude's, unscreened. All electrons are taken to have one mean free path λ, which isn't calculated. Correlations that make electrons heavier are left out.", "The remaining notes are on the crystal's structure and ground state.", "Ho is calculated as trivalent, with its 4f electrons held in the core, so their moment and levels are left out. Its PAW file is pslibrary's, regenerated with an added f projector that was set by agreement with VASP."], "values": {"plasma_frequency_eV": 4.57, "rms_fermi_velocity_1e5_m_per_s": 5.97, "resistivity_times_mean_free_path_1e-16_ohm_m2": 15.0}, "structure": {"cell": {"a": 3.381}, "sites": [["Ho", "1a", 0, 0, 0], ["Rh", "1b", 0.5, 0.5, 0.5]], "relaxed_in": "r²SCAN", "starting_structure": "a measured one from the Crystallography Open Database"}, "ground_state": {"method": "r²SCAN", "program": "our DFT code", "energy_above_hull_meV_per_atom": 0, "magnetic_order_without_4f_moments": "none"}, "run_times": {"this_property": ["Our DFT code, r²SCAN single point with band energies, 5 runs (2 atoms, 1,024 k-points): from 5 s (bands at 85 k-points) to 6 s (bands at 320 k-points) on 4 vCPUs (AMD EPYC), summing to 29 s.", "BoltzTraP2, band interpolation and Boltzmann transport, 3 runs (2 atoms, 3 bands): from 6 s (85 irreducible k-points) to 8 s (440 irreducible k-points) on 4 vCPUs (AMD EPYC), summing to 20 s.", "Together these used 3.3 vCPU-minutes."]}}